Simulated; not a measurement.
{"formula": "Na5US5", "space_group": "C2/m", "property": "relaxed structure and formation energy", "method": {"name": "r²SCAN", "program": "dft", "known_error": "On compounds of Pa to Cm in our tests, with or without rVV10, it missed over 50 measured formation enthalpies by 0.07 to 0.08 eV per atom and 147 volumes by 2.2% on average. Its competing phases and elements may have used any of our builds. Put on one zero, their energies agreed within 0.13 meV per atom in nine of ten, but about one magnetic run in fifty ended in another state."}, "notes": ["A learned potential took the relaxation's first steps, and DFT finished it. No distortion of lower symmetry was looked for, except any that an order of spins or orbitals brings, so the crystal may be unstable against one.", "The values with spin–orbit coupling rest on a further run, with no atom moved and the spins started along c. All the others leave it out. With Pa to Cm we haven't tested the coupling's effect on the formation energy against measurement, and it can differ much between functionals and between programs.", "The hull is built from a list of measured and predicted phases of these elements, in the same method. Most of those were relaxed by a learned potential and then loosely by DFT, which in a few left the potential's cell as it was.", "In our tests the cohesive energies of Th to Cm missed by up to 1 eV per atom.", "A label such as Na1 counts that element's sites, in the structure's order.", "The formation energy is relative to bcc Na, α-U and orthorhombic S₈.", "Our list of phases has no other structure of this formula, so none was compared.", "A partly filled 5f shell has several states in r²SCAN, and a calculation can end in one that is up to 0.1 eV per atom above the lowest, with another gap and another ranking of the magnetic orders.", "The moments on uranium are the spins alone, without the orbital moment, which opposes the spin and is usually as large or larger. The real moments on uranium, and their order, may be quite different, or they may vanish.", "Uranium has no stable isotope, so this crystal is radioactive.", "Its gap is called direct or indirect in the zone of the magnetic cell, which is twice as large as the crystal's primitive cell and folds its bands. r²SCAN puts the filled 5f levels of uranium too high and the empty ones too low, so the real gap may be much wider than r²SCAN's.", "With spin–orbit coupling a gap in r²SCAN is usually too narrow, so it needn't be nearer the real one than the gap without.", "r²SCAN can choose the wrong magnetic order, or give one to a crystal that really has none."], "structure": {"cell": {"a": 13.132, "b": 5.465, "c": 7.865, "beta": 108.4}, "sites": [["Na", "2a", 0, 0, 0], ["Na", "4i", 0.3061, 0, 0.1747], ["Na", "4i", 0.3177, 0, 0.6403], ["U", "2c", 0, 0, 0.5], ["S", "2d", 0, 0.5, 0.5], ["S", "4i", 0.142, 0, 0.3324], ["S", "4i", 0.1525, 0, 0.8107]], "relaxed_in": "r²SCAN", "before_relaxation": {"source": "a calculated one from the Open Quantum Materials Database", "space_group": "C2/m", "cell": {"a": 13.227, "b": 5.462, "c": 7.889, "beta": 108.33}, "sites": [["Na", "2a", 0, 0, 0], ["Na", "4i", 0.3056, 0, 0.1754], ["Na", "4i", 0.3169, 0, 0.6388], ["U", "2c", 0, 0, 0.5], ["S", "2d", 0, 0.5, 0.5], ["S", "4i", 0.1407, 0, 0.3321], ["S", "4i", 0.1514, 0, 0.809]]}}, "values": {"formation_energy_eV_per_atom": -1.498, "energy_above_hull_meV_per_atom": 11, "cohesive_energy_eV_per_atom": 3.83, "band_gap_eV": 1.4, "gap_is_direct": true, "least_direct_gap_eV": 1.4, "density_g_per_cm3": 3.18, "volume_Å3_per_atom": 24.35, "magnetic_order": "antiferromagnetic", "kind_of_order_is_decided_in_this_method": true, "net_moment_μB_per_formula_unit": 0.0, "formation_energy_with_spin_orbit_eV_per_atom": -1.505, "band_gap_with_spin_orbit_eV": 1.07, "dimensions_of_bonding": 3, "is_polar": false, "nearest_neighbours_Å": {"U–S": 2.6, "Na–S": 2.69}, "neighbours": {"Na1": "4 S (2 at 2.69 and 2 at 2.85 Å) [NaS₄ square, angles 83 to 97°]", "Na2": "5 S at 2.78 to 2.99 Å [NaS₅ square pyramid]", "Na3": "5 S at 2.77 to 2.93 Å [distorted NaS₅ square pyramid]", "U": "6 S (2 at 2.60, 2 at 2.63 and 2 at 2.73 Å) [US₆ octahedron]", "S1": "2 U at 2.73 Å and 4 Na (2 at 2.93 and 2 at 2.99 Å)", "S2 and S3": "1 U at 2.60 to 2.63 Å and 5 Na at 2.69 to 2.94 Å"}, "shortest_distances_of_other_pairs_Å": {"Na–Na": 3.61, "Na–U": 3.93}, "lowest_mixture_of_other_formulas": [{"formula": "Na3US4", "space_group": "P2/c", "share_of_atoms": 0.727, "formation_energy_eV_per_atom": -1.597, "structure_is_from": "Alexandria"}, {"formula": "Na2S", "space_group": "Fm-3m", "share_of_atoms": 0.273, "formation_energy_eV_per_atom": -1.274, "structure_is_from": "the Materials Project"}], "energy_above_that_mixture_meV_per_atom": 11}, "notes_on_the_results": {"notes": ["Through its 4 S, Na1 shares edges with 2 Na and 2 U, and corners with 12 Na (Na–S–Na 98 to 176°). Through its 5 S, Na2 shares edges with 6 Na and 2 U, and corners with 7 Na (Na–S–Na 94 to 180°) and 2 U. Through its 5 S, Na3 shares edges with 5 Na and 3 U, and corners with 9 Na (Na–S–Na 94 to 180°). Through its 6 S, U shares edges with 12 Na, and corners with 4 Na and 2 U (U–S–U 180°).", "The relaxed crystal is itself among the listed phases, one from OQMD."]}, "run_times": {"relaxation_and_ground_state": ["The learned potential PET-OMat, first guess at the structure, which DFT may not use (11 atoms): 8 s on 4 vCPUs (Intel Xeon).", "r²SCAN single point, 7 runs: from 6 s (11 atoms, 36 k-points, light settings) to 17 s (22 atoms, 18 k-points, spin-polarised, light settings) on 4 vCPUs (Intel Xeon), summing to 82 s.", "r²SCAN single point, 6 runs (spin-polarised): from 6 s (22 atoms, 18 k-points, light settings) to 62 s (22 atoms, 90 k-points) on 16 vCPUs, summing to 1.8 min.", "r²SCAN relaxation (11 atoms, 36 k-points, spin-polarised, 7 steps): 65 s on 16 vCPUs (Intel Xeon).", "r²SCAN single point with band energies, 3 runs (22 atoms, spin-polarised): from 15 s (12 k-points, bands at 12 k-points) to 51 s (90 k-points, bands at 107 k-points) on 16 vCPUs (AMD EPYC), summing to 1.8 min.", "r²SCAN+SOC single point with band energies, 2 runs (22 atoms, 12 k-points): 30 s (bands at 12 k-points) and 46 s (with a search for the band edges over many further k-points) on 16 vCPUs.", "Together these used 1.7 vCPU-hours."]}}